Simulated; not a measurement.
{"formula": "Sr2MgWO6", "space_group": "Fm-3m", "property": "orbital make-up of the electronic states", "method": {"name": "r²SCAN, with Löwdin's projections of the states", "program": "our DFT code", "known_error": "In our tests on 61 crystals, our DFT code and VASP agreed within 0.05 eV on a centre and 1 point on a share nine times in ten, but another choice of orbitals often changes a share by 10 to 60% of itself, and typically moves a centre by 0.1 eV, or by 0.3 for an early metal's d and 0.7 for a metal's p."}, "notes": ["Our DFT code projects the states on free atoms' orbitals, made orthogonal by Löwdin's method, and our own script averages over energy, so counts and shares are approximate.", "A shell's centre is the mean energy of the middle 80% of its filled states, over all its element's atoms, and its marks are the means around their 10% and 90% points. Its count includes its share of the bonds, so a formally empty shell has one too.", "What a shell has below the lowest energy that is counted, as in the 2s bands of N, O and F, is left out, so its count can be short.", "Energies are from the valence-band top, and states are counted down to −12 eV. A shell may have gaps between its marks, so its centre is a mean and needn't be a level. Weight in a distant band can pull a mark far out, and the centre too.", "The shares of the highest filled and the lowest empty state are means over any states that are degenerate with them. Those within 0.3 eV can differ, since a flatter band nearby can outweigh that state.", "The rest of the states lies in shells that aren't named, such as most elements' outer s, or in no orbital, as between the atoms. Most metals' empty p shells aren't projected on, so their neighbours' counts and shares take in part of that weight.", "The empty d shell of Sr is projected on for the shares, and not for the counts.", "The d shell of Sr is wide enough to take in part of the neighbours' states, so its weight in the filled states can be too high.", "These states are calculated without spin–orbit coupling, which would split W 5d.", "The remaining notes are on the crystal's structure and ground state.", "A real form can lie above another if it is made at high pressure or temperature. DFT can also misrank two forms, as r²SCAN puts rutile above anatase, and hcp Co above bcc.", "In a wide-gap oxide of Ti, V, Nb, Ta, Mo or W, the gap in r²SCAN is typically 0 to 15% below the measured edge of absorption, by our tests."], "caution": "The crystal's structure or ground state is in some doubt; see the notes after the results.", "structure": {"cell": {"a": 7.911}, "sites": [["Sr", "8c", 0.25, 0.25, 0.25], ["Mg", "4a", 0, 0, 0], ["W", "4b", 0.5, 0.5, 0.5], ["O", "24e", 0.2581, 0, 0]], "relaxed_in": "r²SCAN", "starting_structure": "a calculated one from the Materials Project"}, "values": {"filled_shells": {"W 5d": {"electrons_per_atom": 3.1, "centre_eV": -4.34, "lower_mark_eV": -5.0, "upper_mark_eV": -3.6}, "O 2p": {"electrons_per_atom": 5.1, "centre_eV": -2.22, "lower_mark_eV": -4.6, "upper_mark_eV": -0.6}}, "shares_within_0.3_eV_of_the_valence_band_top_percent": {"O 2p": 98, "Sr 4d": 2, "the rest": 1}, "shares_within_0.3_eV_of_the_conduction_band_bottom_percent": {"W 5d": 63, "O 2p": 23, "Sr 4d": 8, "the rest": 5}, "shares_of_the_highest_filled_state_percent": {"O 2p": 99, "the rest": 1}, "shares_of_the_lowest_empty_state_percent": {"W 5d": 69, "O 2p": 16, "Sr 4d": 11, "the rest": 5}}, "ground_state": {"method": "r²SCAN", "program": "our DFT code", "energy_above_hull_meV_per_atom": 6, "magnetic_order": "none"}, "notes_on_the_results": {"notes": ["The remaining notes are on the crystal's structure and ground state.", "The crystal lies 6 meV per atom above another structure of this formula, one from the Materials Project in space group I4/m."]}, "run_times": {"this_property": ["Our DFT code, r²SCAN single point with density of states, 2 runs (10 atoms, 6×6×6 k-mesh, 12×12×12 k-mesh for the density of states): 11 to 12 s each on 4 vCPUs (AMD EPYC).", "Of these, the runs added for the analysis of the shells (methods run: r²SCAN) used 48 vCPU-seconds.", "Of these, the runs added for the analysis of the band edges (methods run: r²SCAN) used 44 vCPU-seconds.", "A calculation may also rest on runs that weren't added for it."]}}